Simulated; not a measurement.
{"formula": "Sr2CuAu3Sb4", "space_group": "P-4m2", "property": "Bader charges", "method": {"name": "r²SCAN+rVV10, with Bader's analysis of the density", "program": "our DFT code", "known_error": "In our tests on over 100 crystals, our DFT code's and VASP's mean charges of an element differed by 0.01 e in the median, and by about 0.3 e at most, in perchlorates, where our DFT code's match a calculation with all the electrons."}, "notes": ["Sites are numbered by element in the order of the structure's list, and are given only where an element's atoms differ by 0.05 e or more.", "A Bader charge is not an oxidation state: in a salt it's usually smaller, and in an alloy it also counts how the atoms share the space.", "Our own script averages the atoms' charges, and gives any maximum of the density on a bond between two like atoms of a non-metal or metalloid to those atoms.", "Electrons between the atoms, as in an electride, count as an atom's unless the density has a maximum there.", "The values leave out spin–orbit coupling."], "structure": {"cell": {"a": 4.637, "c": 11.489}, "sites": [["Sr", "2g", 0, 0.5, 0.2354], ["Cu", "1a", 0, 0, 0], ["Au", "1b", 0.5, 0.5, 0], ["Au", "2g", 0, 0.5, 0.6448], ["Sb", "1c", 0.5, 0.5, 0.5], ["Sb", "1d", 0, 0, 0.5], ["Sb", "2g", 0, 0.5, 0.8747]], "relaxed_in": "r²SCAN+rVV10", "starting_structure": "a calculated one from the Alexandria database"}, "values": {"mean_charges_e": {"Sr": 1.47, "Cu": 0.01, "Au": -0.84, "Sb": -0.11}, "charges_of_unlike_sites_e": {"Au1": -0.74, "Au2": -0.88, "Sb1": 0.04, "Sb2": 0.05, "Sb3": -0.26}, "mean_basin_volumes_Å3": {"Sr": 20.2, "Cu": 16.9, "Au": 26.8, "Sb": 27.3}}, "ground_state": {"method": "r²SCAN+rVV10", "program": "our DFT code", "energy_above_hull_meV_per_atom": 78, "magnetic_order": "none"}, "run_times": {"this_property": ["Our DFT code, r²SCAN+rVV10 single point with Bader charges (10 atoms, 384 k-points): 53 s on 4 vCPUs (AMD EPYC)."]}}